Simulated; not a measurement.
{"formula": "LaCeAl2O6", "space_group": "R32", "property": "orbital make-up of the electronic states", "method": {"name": "r²SCAN+U (U = 1 eV on Ce), with Löwdin's projections of the states", "program": "dft", "known_error": "We haven't tested it with a U on an f shell, and without a U another choice of orbitals often changes a share by 10 to 60% of itself, and typically moves a centre by 0.1 eV, or by 0.3 for an early metal's d and 0.7 for a metal's p."}, "notes": ["The DFT code projects the states on free atoms' orbitals, made orthogonal by Löwdin's method, and our own script averages over energy, so counts and shares are approximate.", "A shell's centre is the mean energy of the middle 80% of its filled states, over all its element's atoms, and its marks are the means around their 10% and 90% points. Its count includes its share of the bonds, so a formally empty shell has one too.", "What a shell has below the lowest energy that is counted, as in the 2s bands of N, O and F, is left out, so its count can be short.", "Energies are from the valence-band top, and states are counted down to −12 eV. A shell may have gaps between its marks, so its centre is a mean and needn't be a level. Weight in a distant band can pull a mark far out, and the centre too.", "The U lowers the filled states of the shell that it acts on and raises the empty ones, so these figures depend on its size.", "The shares of the highest filled and the lowest empty state are means over any states that are degenerate with them. Those within 0.3 eV can differ, since a flatter band nearby can outweigh that state.", "Most metals' empty p shells aren't projected on, so their neighbours' counts and shares take in part of that weight.", "The d shells of La and Ce are wide enough to take in part of the neighbours' states, so their weight in the filled states can be too high.", "The f shell of La is empty in the free atom, so its count is mixed in from other states, and its weight in the filled states depends much on the projection.", "These states are calculated without spin–orbit coupling, which would split Ce 4f.", "The remaining notes are on the crystal's structure and ground state.", "In our tests on UO₂, CeO₂ and CeF₃, the gap in r²SCAN+U was about 1 to 3 eV too narrow (against the measured gaps in Chen and Kaltsoyannis, J. Phys. Chem. C 126, 11426, 2022; Lukens et al., Chemical Science, 2023; and Itoh et al., Journal of Luminescence, 2009).", "r²SCAN+U can choose the wrong magnetic order, or give one to a crystal that really has none."], "caution": "The crystal's structure or ground state is in some doubt; see the notes after the results.", "values": {"filled_shells": {"La 5d": {"electrons_per_atom": 1.1, "centre_eV": -4.76, "lower_mark_eV": -6.8, "upper_mark_eV": -3.0}, "La 4f": {"electrons_per_atom": 0.2, "centre_eV": -3.79, "lower_mark_eV": -6.2, "upper_mark_eV": -2.6}, "Ce 5d": {"electrons_per_atom": 1.1, "centre_eV": -4.75, "lower_mark_eV": -6.9, "upper_mark_eV": -3.0}, "Ce 4f": {"electrons_per_atom": 1.2, "centre_eV": -0.35, "lower_mark_eV": -3.5, "upper_mark_eV": 0.0}, "Al 3p": {"electrons_per_atom": 0.6, "centre_eV": -6.07, "lower_mark_eV": -7.7, "upper_mark_eV": -4.1}, "O 2p": {"electrons_per_atom": 5.0, "centre_eV": -4.34, "lower_mark_eV": -6.9, "upper_mark_eV": -2.6}}, "shares_within_0.3_eV_of_the_valence_band_top_percent": {"Ce 4f": 98, "O 2p": 2}, "shares_within_0.3_eV_of_the_conduction_band_bottom_percent": {"Ce 4f": 96, "O 2p": 1, "Ce 5d": 1, "La 5d": 1, "La 4f": 1}, "shares_of_the_highest_filled_state_percent": {"Ce 4f": 97, "O 2p": 2}, "shares_of_the_lowest_empty_state_percent": {"Ce 4f": 98, "O 2p": 1, "La 4f": 1}, "other_spins_edge_below_the_valence_band_top_eV": 2.17, "other_spins_edge_above_the_conduction_band_bottom_eV": 0.29, "top_and_bottom_have_opposite_spins": false}, "structure": {"cell": {"a": 5.356, "c": 13.082}, "sites": [["La", "3a", 0, 0, 0], ["Ce", "3b", 0, 0, 0.5], ["Al", "6c", 0, 0, 0.2501], ["O", "9d", 0.5319, 0, 0], ["O", "9e", 0.4647, 0, 0.5]], "relaxed_in": "r²SCAN+U (U = 1 eV on Ce)", "starting_structure": "a calculated one from the Materials Project"}, "ground_state": {"method": "r²SCAN+U", "program": "dft", "energy_above_hull_meV_per_atom": 0, "magnetic_order": "ferromagnetic", "kind_of_order_is_decided_in_this_method": false}, "notes_on_the_results": {"notes": ["The remaining notes are on the crystal's structure and ground state.", "The magnetic order is undecided, since the lowest states are too close to rank with confidence.", "An order of the f orbitals shifts atoms by up to 0.04 Å, which is averaged out in the structure that is given.", "The electrons with a U may settle in several states, and this is the lowest that a search found in this cell."]}, "run_times": {"this_property": ["r²SCAN+U single point with density of states (10 atoms, 6×6×6 k-mesh, 13×13×13 k-mesh for the density of states, spin-polarised): 66 s on 16 vCPUs (AMD EPYC)."]}}